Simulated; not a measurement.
{"formula": "TiPtAu", "space_group": "P4/nmm", "property": "relaxed structure and formation energy", "method": {"name": "r²SCAN", "program": "dft", "known_error": "On alloys and other crystals with few anions or none in our tests, it missed measured formation enthalpies by 0.05 eV per atom and volumes by 1.5% on average. Its competing phases and elements may have used any of our builds. Put on one zero, their energies agreed within 0.13 meV per atom in nine of ten, but about one magnetic run in fifty ended in another state."}, "notes": ["A learned potential took the relaxation's first steps, and DFT finished it. No distortion of lower symmetry was looked for, except any that an order of spins or orbitals brings, so the crystal may be unstable against one.", "The values with spin–orbit coupling rest on a further run, with no atom moved. All the others leave it out.", "The hull is built from a list of measured and predicted phases of these elements, in the same method. Most of those were relaxed by a learned potential and then loosely by DFT, which in a few left the potential's cell as it was.", "In our tests the cohesive energies of 22 transition metals missed by 0.4 eV per atom on average, and a compound carries its elements' errors in proportion.", "The states at the Fermi level are averaged over about 0.1 eV.", "The formation energy is relative to ω-Ti (lower in r²SCAN than its usual form), fcc Pt and fcc Au."], "structure": {"origin_choice": 2, "cell": {"a": 3.372, "c": 8.541}, "sites": [["Ti", "2c", 0.25, 0.25, 0.2322], ["Pt", "2c", 0.25, 0.25, 0.9089], ["Au", "2c", 0.25, 0.25, 0.5883]], "relaxed_in": "r²SCAN", "before_relaxation": {"source": "a guess, made by putting other elements into another crystal's structure, and relaxing or resizing it with learned potentials", "space_group": "P4/nmm", "origin_choice": 2, "cell": {"a": 3.381, "c": 8.578}, "sites": [["Ti", "2c", 0.25, 0.25, 0.2308], ["Pt", "2c", 0.25, 0.25, 0.9074], ["Au", "2c", 0.25, 0.25, 0.5876]]}}, "values": {"formation_energy_eV_per_atom": -0.781, "energy_above_hull_meV_per_atom": 0, "cohesive_energy_eV_per_atom": 5.38, "band_gap_eV": 0.0, "states_at_fermi_level_per_eV_per_atom": 0.41, "unenhanced_sommerfeld_coefficient_mJ_per_K2_per_mol_of_atoms": 0.96, "density_g_per_cm3": 15.04, "volume_Å3_per_atom": 16.19, "magnetic_order": "none", "formation_energy_with_spin_orbit_eV_per_atom": -0.783, "band_gap_with_spin_orbit_eV": 0.0, "states_at_fermi_level_with_spin_orbit_per_eV_per_atom": 0.4, "dimensions_of_bonding": 3, "is_polar": false, "nearest_neighbours_Å": {"Ti–Pt": 2.67, "Pt–Au": 2.74}, "neighbours": {"Ti": "5 Pt (4 at 2.67 and 1 at 2.76 Å), 5 Au (4 at 2.84 and 1 at 3.04 Å) and 4 Ti at 3.37 Å", "Pt": "5 Ti (4 at 2.67 and 1 at 2.76 Å), 1 Au at 2.74 Å and 4 Pt at 2.85 Å", "Au": "1 Pt at 2.74 Å, 4 Au at 2.82 Å and 5 Ti (4 at 2.84 and 1 at 3.04 Å)"}, "lowest_mixture_of_other_formulas": [{"formula": "Ti2PtAu3", "space_group": "I4_1md", "share_of_atoms": 0.571, "formation_energy_eV_per_atom": -0.634, "structure_is_from": "our own calculations"}, {"formula": "Ti3Pt5", "space_group": "Ibam", "share_of_atoms": 0.381, "formation_energy_eV_per_atom": -1.021, "structure_is_from": "the Materials Project"}, {"formula": "Au", "share_of_atoms": 0.048}], "energy_above_that_mixture_meV_per_atom": -30}, "notes_on_the_results": {"notes": ["Another structure of this formula, one from Alexandria in space group I4mm, lies 8 meV per atom above the crystal.", "The relaxed crystal is itself among the listed phases, one built by analogy with a form of HfPtAu.", "No lower state came from starting with parallel or opposed spins."]}, "run_times": {"relaxation_and_ground_state": ["The learned potential PET-MAD, first guess at the structure, which DFT may not use (6 atoms): 18 s on 4 vCPUs (AMD EPYC).", "r²SCAN single point, 11 runs: from 6 s (6 atoms, 324 k-points, light settings) to 37 s (12 atoms, 192 k-points, spin-polarised, light settings) on 4 vCPUs (AMD EPYC), summing to 2.6 min.", "r²SCAN single point (12 atoms, 192 k-points, spin-polarised, light settings): 14 s on 16 vCPUs (AMD EPYC).", "r²SCAN relaxation (6 atoms, 384 k-points, 5 steps): 14 s on 4 vCPUs (AMD EPYC).", "r²SCAN single point with band energies (6 atoms, 432 k-points, bands at 211 k-points): 19 s on 4 vCPUs (AMD EPYC).", "r²SCAN single point with density of states (6 atoms, 216 k-points, 1,728-point k-mesh for the density of states): 14 s on 4 vCPUs (AMD EPYC).", "r²SCAN+SOC single point with density of states (6 atoms, 216 k-points, 1,728-point k-mesh for the density of states): 14 s on 16 vCPUs (AMD EPYC).", "Together these used 22 vCPU-minutes."]}}